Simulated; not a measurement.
{"formula": "Li2In2SiS6", "space_group": "Cc", "property": "electronic permittivity and Born charges", "method": {"name": "HSE06 perturbation theory, with the ions held, on the structure from r²SCAN", "program": "dft", "known_error": "In our tests of HSE06 on 19 crystals without moments, the electronic permittivity was typically 2% from the measured one, and at worst 35% too low."}, "notes": ["The indices and the reflectance, at normal incidence, hold well below the gap and above the vibrations, and the polarisability is by Clausius and Mossotti's relation. A single permittivity is a mean over directions, and the single index and the reflectance follow from the mean electronic permittivity. The principal indices are listed lowest first, and the birefringence is their spread.", "Tensors have x along a and y in the plane of a and b, and a Born tensor is that of the atom at its site's listed position, with a row for each direction of the field. An element's sites are numbered in the structure's order.", "The structure's stability wasn't tested in HSE06.", "The remaining notes are on the crystal's structure and ground state.", "The gap in r²SCAN is typically 20 to 30% too narrow, by our tests."], "values": {"electronic_permittivity": 4.57, "refractive_index": 2.14, "principal_refractive_indices": [2.063, 2.138, 2.207], "birefringence": 0.144, "reflectance_below_the_gap": 0.131, "electronic_polarisability_Å3_per_formula_unit": 31.9, "electronic_permittivity_tensor": [[4.67, 0, -0.14], [0, 4.26, 0], [-0.14, 0, 4.77]], "born_charges_e": [{"site": "Li1", "mean": 1.21, "tensor": [[1.15, 0.09, 0.19], [-0.24, 1.33, -0.08], [0.09, 0.16, 1.15]]}, {"site": "Li2", "mean": 1.17, "tensor": [[1.12, -0.11, 0.04], [-0.28, 1.26, -0.07], [0.11, -0.09, 1.13]]}, {"site": "In1", "mean": 2.76, "tensor": [[3.18, -0.22, -0.23], [-0.56, 2.13, -0.1], [-0.03, -0.06, 2.98]]}, {"site": "In2", "mean": 2.72, "tensor": [[2.76, -0.06, -0.18], [-0.04, 2.28, 0.11], [-0.6, -0.31, 3.12]]}, {"site": "Si", "mean": 2.66, "tensor": [[2.65, -0.6, -0.6], [-0.38, 2.48, 0.09], [-0.18, -0.55, 2.85]]}, {"site": "S1", "mean": -1.83, "tensor": [[-1.97, 0.21, 0.21], [0.26, -1.61, 0.21], [0.27, 0.17, -1.92]]}, {"site": "S2", "mean": -1.74, "tensor": [[-1.61, 0.26, 0.36], [0.35, -1.17, -0.14], [0.31, -0.06, -2.44]]}, {"site": "S3", "mean": -1.72, "tensor": [[-1.29, 0.12, 0.08], [0.12, -1.86, -0.42], [0.09, -0.5, -2.0]]}, {"site": "S4", "mean": -1.76, "tensor": [[-2.25, 0.54, 0.43], [0.61, -1.78, -0.23], [0.2, -0.13, -1.24]]}, {"site": "S5", "mean": -1.75, "tensor": [[-1.56, -0.11, -0.02], [-0.13, -1.52, -0.08], [-0.02, -0.17, -2.17]]}, {"site": "S6", "mean": -1.73, "tensor": [[-2.18, 0.55, -0.27], [0.51, -1.55, -0.08], [-0.23, -0.05, -1.46]]}]}, "structure": {"cell": {"a": 12.17, "b": 7.077, "c": 12.15, "beta": 110.04}, "sites": [["Li", "4a", 0, 0.101, 0], ["Li", "4a", 0.2082, 0.2937, 0.6599], ["In", "4a", 0.0218, 0.4022, 0.3093], ["In", "4a", 0.344, 0.0694, 0.0046], ["Si", "4a", 0.2741, 0.2322, 0.2483], ["S", "4a", 0.0159, 0.2545, 0.4916], ["S", "4a", 0.2007, 0.2563, 0.0638], ["S", "4a", 0.2065, 0.0142, 0.7998], ["S", "4a", 0.2259, 0.4768, 0.3226], ["S", "4a", 0.3953, 0.2293, 0.6189], ["S", "4a", 0.4587, 0.2428, 0.3046]], "relaxed_in": "r²SCAN", "starting_structure": "a measured one from the Crystallography Open Database"}, "ground_state": {"method": "r²SCAN", "program": "dft", "energy_above_hull_meV_per_atom": 0, "magnetic_order": "none"}, "run_times": {"this_property": ["HSE06 single point (22 atoms, 15 k-points): 16 s on 16 vCPUs (AMD EPYC).", "HSE06 DFPT permittivity and Born charges with their ground state (22 atoms, 15 k-points, further k-points of its own for the field's response): 87 s on 32 vCPUs (AMD EPYC).", "Together these used 51 vCPU-minutes."]}}